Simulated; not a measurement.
{"material": "amorphous Ge₃₄As₃₂Te₃₄", "family": "selector and phase-change alloys", "design": {"base": "Ge", "second": "Te", "second_percent": 34, "third": "As", "third_percent": 32, "fourth": null, "fourth_percent": 0}, "nominal_atomic_percent": {"As": 32.0, "Ge": 34.0, "Te": 34.0}, "method": "A learned potential (a NEP) cooled 6 melts of about 100 atoms (starting temperature 1200 K) at 0.7 K/ps, under 0.3 GPa, and another, PET-MAD, annealed them. r²SCAN+rVV10 then relaxed each glass's atoms and volume at 0 K. The melts were cooled under a load, which was chosen to bring six trial glasses near their measured densities. So fast a quench leaves more disorder than a real glass has, and the composition may really crystallise or unmix. The cells were relaxed in r²SCAN+rVV10 at one k-point, without spin, first by VASP and then more tightly by our DFT code, which moved a cell's atoms by up to 0.21 Å. The density, the neighbours, the spectrum and HSE06's levels are our DFT code's, of the cells as it left them. The moduli, the formation energy and any dielectric constant are VASP's, of the cells as VASP had left them. A cell counts as relaxed if no force is over 0.15 eV/Å. A learned potential proposes how the ions follow a strain or a field, and directions in which it slides are pinned. That can leave one cell's modulus a fifth too high. The moduli are Voigt's averages, an upper bound. Neighbours are counted within 0.4 Å of the sum of their covalent radii but not across four-membered rings, and their means are over the atoms. The mean bond length averages each kind of bond's median. The formation energy is from the elements' crystals and molecules, whose runs had their own cutoff and k-meshes, with no correction. The electrons' responses are plain r²SCAN's. The spectrum is our DFT code's, of independent electrons on a 2×2×2 mesh, with the empty bands raised by HSE06's shift. Tauc's line is fitted where α is 100,000 to 400,000 per cm. The index is at 1550 nm, from that spectrum alone. The index leaves out the defects' absorption, below the Tauc gap or under 0.25 eV in r²SCAN. A nearly gapless cell's index can be a fifth from the others'. In plain r²SCAN the mean gap of the cells is 0.45 eV at Γ, but 0.29 eV on the spectrum's mesh, so a gap at Γ can overstate a cell's band gap.", "check_against_measurements": {"summary": "Against measurements on chalcogenide films and glasses, this method's mean error, and its root-mean-square error in a change, were: density 3% low and 4% (32 cases, and 1 with no value); Young's modulus 14% low and 20% (32 cases); index 7% high and 11% (18 cases); dielectric constant κ 4% high and 24% (8 cases, and 2 with no value); Tauc gap 22% low and 29% (27 cases). Over amorphous materials of all sorts, they were 1% high and 2% for 50 bond lengths, and 1% high and 13% for 53 coordination numbers. Between like materials the Tauc gap did no better than predicting no change. There were too few cases to judge dielectric constant κ. No formation energy or thermal conductivity was compared. The check didn't have our DFT code's relaxation, spectra and levels, so the errors with those are untested.", "properties": {"density": {"bar": "met", "least_change_taken_as_resolved": "10%"}, "Young's modulus": {"bar": "missed, with an error in a change of 20%, against a bar of 13% and 44% for predicting no change", "least_change_taken_as_resolved": "22%"}, "refractive index": {"bar": "missed, with an error in a change of 11%, against a bar of 3.5% and 22% for predicting no change", "least_change_taken_as_resolved": "13%"}, "mean bond length": {"bar": "missed, with an error in a change of 2.7% among films, against a bar of 2% and 22% for predicting no change", "least_change_taken_as_resolved": "4%"}, "mean coordination number": {"bar": "missed, with an error in a change of 13% (15% among films), against a bar of 10% and 69% for predicting no change", "least_change_taken_as_resolved": "17%"}}, "failed": {"Tauc gap, between like materials": "an error in a change of 29%, against a bar of 9% and 24% for predicting no change"}}, "density_g_per_cm3": {"mean": 5.207, "standard_error": 0.028, "cells": 6}, "youngs_modulus_gpa": null, "refractive_index": {"mean": 4.337, "standard_error": 0.045, "cells": 6}, "static_dielectric_constant": null, "tauc_gap_ev": {"mean": 0.585, "standard_error": 0.036, "cells": 6}, "mean_coordination": {"mean": 3.007, "standard_error": 0.007, "cells": 6}, "mean_bond_length_angstrom": {"mean": 2.569, "standard_error": 0.002, "cells": 6}, "formation_energy_ev_per_atom": {"mean": 0.083, "standard_error": 0.003, "cells": 6}, "reuss_lower_bound_on_youngs_modulus_gpa": null, "neighbours": {"As": {"As": {"number": 1.26, "median_distance_angstrom": 2.484}, "Ge": {"number": 1.385, "median_distance_angstrom": 2.48}, "Te": {"number": 0.411, "median_distance_angstrom": 2.632}}, "Ge": {"As": {"number": 1.304, "median_distance_angstrom": 2.48}, "Ge": {"number": 0.627, "median_distance_angstrom": 2.517}, "Te": {"number": 1.819, "median_distance_angstrom": 2.655}}, "Te": {"As": {"number": 0.387, "median_distance_angstrom": 2.632}, "Ge": {"number": 1.819, "median_distance_angstrom": 2.655}}}, "spectrum": {"note": "Near and below the gap it includes the defect states that so fast a quench leaves. There one cell's transition can dominate, and so coarse a mesh can exaggerate it. Points that those lowest transitions dominate are left out.", "photon_energy_ev": [0.1, 1.1, 1.6, 2.1, 2.6, 3.1, 3.6], "epsilon_2": [0.0, 6.823, 9.606, 12.162, 13.738, 14.776, 14.814]}, "each_cells_hse06_gap_between_levels_at_gamma_ev": [0.812, 0.755, 0.588, 0.691, 0.762, 0.502], "hse06_shift_of_the_spectrum_ev": 0.293, "each_cells_refractive_index": [4.195, 4.463, 4.358, 4.232, 4.436, 4.35], "notes_on_the_results": {"why_null": "Values of youngs_modulus_gpa, reuss_lower_bound_on_youngs_modulus_gpa and static_dielectric_constant that aren't known to be sound are left out.", "remarks": ["Cell 3 gave no response to a field. As VASP had left it, its gap in r²SCAN is under 0.25 eV, which is too narrow for a finite field.", "HSE06's highest filled and lowest empty levels at Γ may be a defect's.", "HSE06's shift is how much further apart it puts the six levels on each side of the gap, on average, than r²SCAN does.", "Tauc's line is fitted to the cells' mean r²SCAN spectrum of independent electrons, raised by HSE06's shift, where α is 100,000 to 400,000 cm⁻¹.", "The cells that have a spectrum have a mean density of 5.207 g/cm³.", "These cells' mean spectrum absorbs at the index's wavelength (α is about 40,000 cm⁻¹), so that figure is the real part."]}, "run_times": ["melt and quench on a learned NEP in LAMMPS, and an anneal on PET-MAD-S 1.6, 6 runs (100 atoms): 931 to 1,310 s each on 4 vCPUs (AMD EPYC).", "r²SCAN+rVV10 relaxation in our DFT code, 6 runs (100 atoms): 56 to 159 s each on 8 vCPUs (AMD EPYC, Intel Xeon).", "r²SCAN optical spectrum and HSE06 levels in our DFT code, 6 runs (100 atoms): 109 to 352 s each on 16 vCPUs (AMD EPYC, Intel Xeon)."]}